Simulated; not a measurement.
{"formula": "Sr2VS4", "space_group": "Pnn2", "property": "orbital make-up of the electronic states", "method": {"name": "r²SCAN+rVV10, with Löwdin's projections of the states", "program": "our DFT code", "known_error": "In our tests on 61 crystals, our DFT code and VASP agreed within 0.05 eV on a centre and 1 point on a share nine times in ten, but another choice of orbitals often changes a share by 10 to 60% of itself, and typically moves a centre by 0.1 eV, or by 0.3 for an early metal's d and 0.7 for a metal's p."}, "notes": ["Our DFT code projects the states on free atoms' orbitals, made orthogonal by Löwdin's method, and our own script averages over energy, so counts and shares are approximate.", "A shell's centre is the mean energy of the middle 80% of its filled states, over all its element's atoms, and its marks are the means around their 10% and 90% points. Its count includes its share of the bonds, so a formally empty shell has one too.", "Energies are from the valence-band top, and states are counted down to −17 eV. A shell may have gaps between its marks, so its centre is a mean and needn't be a level. Weight in a distant band can pull a mark far out, and the centre too.", "The shares of the highest filled and the lowest empty state are means over any states that are degenerate with them. Those within 0.3 eV can differ, since a flatter band nearby can outweigh that state.", "The rest of the states lies in shells that aren't named, such as most elements' outer s, or in no orbital, as between the atoms. Most metals' empty p shells aren't projected on, so their neighbours' counts and shares take in part of that weight.", "The empty d shell of Sr is projected on for the shares, and not for the counts.", "The d shell of Sr is wide enough to take in part of the neighbours' states, so its weight in the filled states can be too high.", "The remaining notes are on the crystal's structure and ground state.", "Without a U, the gap in r²SCAN+rVV10 of a compound with moments on an open d shell can be several times too narrow.", "r²SCAN+rVV10 can choose the wrong magnetic order, or give one to a crystal that really has none."], "structure": {"cell": {"a": 9.695, "b": 10.181, "c": 7.206}, "sites": [["Sr", "2a", 0, 0, 0], ["Sr", "2b", 0, 0.5, 0.449], ["Sr", "4c", 0.2456, 0.1903, 0.527], ["V", "4c", 0.2447, 0.7751, 0.5187], ["S", "4c", 0.0605, 0.784, 0.3365], ["S", "4c", 0.0666, 0.2761, 0.8515], ["S", "4c", 0.2388, 0.5817, 0.6611], ["S", "4c", 0.2403, 0.9313, 0.7353]], "relaxed_in": "r²SCAN+rVV10", "starting_structure": "a calculated one from the Open Quantum Materials Database"}, "values": {"filled_shells": {"V 3d": {"electrons_per_atom": 3.7, "centre_eV": -2.9, "lower_mark_eV": null, "upper_mark_eV": -0.2}, "S 3p": {"electrons_per_atom": 5.0, "centre_eV": -3.04, "lower_mark_eV": -4.3, "upper_mark_eV": -1.9}}, "shares_within_0.3_eV_of_the_valence_band_top_percent": {"V 3d": 64, "S 3p": 26, "Sr 4d": 6, "the rest": 4}, "shares_within_0.3_eV_of_the_conduction_band_bottom_percent": {"V 3d": 68, "S 3p": 24, "Sr 4d": 5, "the rest": 3}, "shares_of_the_highest_filled_state_percent": {"V 3d": 62, "S 3p": 30, "Sr 4d": 6, "the rest": 2}, "shares_of_the_lowest_empty_state_percent": {"V 3d": 69, "S 3p": 20, "Sr 4d": 8, "the rest": 3}, "other_spins_edge_below_the_valence_band_top_eV": 1.48, "other_spins_edge_above_the_conduction_band_bottom_eV": 0.65, "top_and_bottom_have_opposite_spins": false}, "ground_state": {"method": "r²SCAN+rVV10", "program": "our DFT code", "energy_above_hull_meV_per_atom": 92, "magnetic_order": "ferromagnetic", "kind_of_order_is_decided_in_this_method": false}, "notes_on_the_results": {"notes": ["Part of V 3d lies far down, among the s bands, which pull its lower mark down to −5.8 eV, so that isn't given as a value.", "The remaining notes are on the crystal's structure and ground state.", "The crystal's relaxation began in space group Ama2 with 14 atoms in the primitive cell, and didn't keep that symmetry."]}, "run_times": {"this_property": ["Our DFT code, r²SCAN+rVV10 single point with density of states, 2 runs (56 atoms, 3×3×3 k-mesh, 6×6×6 k-mesh for the density of states, spin-polarised): 19 to 26 min each on 16 vCPUs (AMD EPYC).", "Of these, the runs added for the analysis of the shells (methods run: r²SCAN+rVV10) used 5.1 vCPU-hours.", "Of these, the runs added for the analysis of the band edges (methods run: r²SCAN+rVV10) used 7.0 vCPU-hours.", "A calculation may also rest on runs that weren't added for it."]}}